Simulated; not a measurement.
{"formula": "Ba3Y4O9", "space_group": "R32", "property": "core-level shift in X-ray photoemission", "of": {"line": "Y 3d", "reference": "yttrium, in space group 194"}, "method": {"name": "r²SCAN without spin–orbit coupling, with a core electron taken out of one atom in a supercell of 64 atoms, and the valence electrons relaxed (ΔSCF). Our own script subtracts the reference crystal's result", "program": "VASP 6.6.1, with our DFT code and pydefect 0.10.1 for a charged supercell's images", "known_error": "In our tests on 16 lines of oxides with a gap, 11 shifts were 0.4 to 1.5 eV above the measured ones, by 1.1 on average, and the others, which were Ti's and those of the narrow-gap Bi₂O₂Se, were up to 0.8 below them."}, "notes": ["The hole leaves the supercell charged. The screening part includes a correction of +0.52 eV for its periodic images, with the electrons' permittivity of 3.9 to 4.0 that our DFT code gives in r²SCAN.", "Counted from the valence band's top, as the known error's measurements of such crystals are too, a shift tells as much of that top as of the atom's charge. Counted from the Fermi level, as most spectra are, the line would lie higher by up to that top's real distance from the conduction band. The top is r²SCAN's, whose error differs between kinds of state, so a small shift between two crystals with unlike tops may be the functional's.", "The sites of Y are numbered as the structure lists them, and a value without a site is the mean over its atoms.", "A positive shift is a higher binding energy than the reference's. The initial-state part is from the level's depth in the ground state, and the screening part is positive where the hole is screened less well than in the reference. Satellites, vibrations and surfaces are left out.", "The level's depth is from the crystal's own cell, and the screening part from two runs of the supercell with the same settings, with the hole and without. There the hole's atom is a species of its own, and the others may have softer PAW files.", "The reference was calculated at its measured structure.", "The remaining notes are on the crystal's structure and ground state.", "The gap in r²SCAN is typically 20 to 30% too narrow, by our tests."], "values": {"binding_energy_from_the_valence_band_top_eV": 154.34, "binding_energy_shift_eV": -1.46, "initial_state_part_eV": -3.79, "screening_part_eV": 2.33, "binding_energy_from_the_valence_band_top_by_site_eV": {"Y1": 154.54, "Y2": 154.14}, "binding_energy_shift_by_site_eV": {"Y1": -1.26, "Y2": -1.66}, "initial_state_part_by_site_eV": {"Y1": -3.55, "Y2": -4.03}, "screening_part_by_site_eV": {"Y1": 2.29, "Y2": 2.37}, "counted_from": "the valence band's top", "reference_counted_from": "the Fermi level"}, "structure": {"cell": {"a": 6.096, "c": 25.438}, "sites": [["Ba", "3a", 0, 0, 0], ["Ba", "6c", 0, 0, 0.4169], ["Y", "6c", 0, 0, 0.1565], ["Y", "6c", 0, 0, 0.2819], ["O", "9d", 0.4357, 0, 0], ["O", "18f", 0.0138, 0.5694, 0.4437]], "relaxed_in": "r²SCAN", "starting_structure": "a calculated one from the Materials Project"}, "ground_state": {"method": "r²SCAN", "program": "our DFT code", "energy_above_hull_meV_per_atom": 24, "magnetic_order": "none"}, "notes_on_the_results": {"notes": ["The remaining notes are on the crystal's structure and ground state.", "The crystal's relaxation began in space group R3 with 16 atoms in the primitive cell, and ended within 0.03 Å of the higher symmetry of space group R32."]}, "run_times": {"this_property": ["Our DFT code, r²SCAN DFPT permittivity and Born charges with their ground state (16 atoms, 32 k-points, 144-point k-mesh for the field's response in a reduced basis): 90 s on 16 vCPUs (AMD EPYC).", "pydefect, image-charge correction: 1 s on 4 vCPUs (Intel Xeon).", "Its runs, timed or not, include those on its reference."]}}